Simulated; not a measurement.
{"formula": "PrRh6Ge4", "space_group": "P-6m2", "property": "orbital make-up of the electronic states", "method": {"name": "r²SCAN, with Löwdin's projections of the states", "program": "our DFT code", "known_error": "In our tests on 61 crystals, our DFT code and VASP agreed within 0.05 eV on a centre and 1 point on a share nine times in ten, but another choice of orbitals often changes a share by 10 to 60% of itself, and typically moves a centre by 0.1 eV, or by 0.3 for an early metal's d and 0.7 for a metal's p."}, "notes": ["Our DFT code projects the states on free atoms' orbitals, made orthogonal by Löwdin's method, and our own script averages over energy, so counts and shares are approximate.", "A shell's centre is the mean energy of the middle 80% of its filled states, over all its element's atoms, and its marks are the means around their 10% and 90% points. Its count includes its share of the bonds, so a formally empty shell has one too.", "Energies are from the Fermi level, and states are counted down to −12 eV, or −17 for Pr 5d, Ge 4s and Ge 4p. A shell may have gaps between its marks, so its centre is a mean and needn't be a level. Weight in a distant band can pull a mark far out, and the centre too.", "Densities of states are of both spins, and are converged to about 5%, except beside narrow peaks and in dips. Those at the Fermi level are averaged over about 0.1 eV, so beside a steep edge they take in its tail.", "The rest of the states lies in shells that aren't named, such as most elements' outer s, or in no orbital, as between the atoms. Most metals' empty p shells aren't projected on, so their neighbours' counts and shares take in part of that weight.", "The d shell of Pr is wide enough to take in part of the neighbours' states, so its weight in the filled states and at the Fermi level can be too high.", "The remaining notes are on the crystal's structure and ground state.", "Pr is calculated as trivalent, with its 4f electrons held in the core, so their moment and levels are left out. Its PAW file is pslibrary's, regenerated with an added f projector that was set by agreement with VASP."], "structure": {"cell": {"a": 7.165, "c": 3.871}, "sites": [["Pr", "1a", 0, 0, 0], ["Rh", "3j", 0.5331, 0.4669, 0], ["Rh", "3k", 0.2012, 0.7988, 0.5], ["Ge", "1c", "1/3", "2/3", 0], ["Ge", "3k", 0.8009, 0.1991, 0.5]], "relaxed_in": "r²SCAN", "starting_structure": "a calculated one from the Materials Project"}, "values": {"filled_shells": {"Pr 5d": {"electrons_per_atom": 2.2, "centre_eV": -2.88, "lower_mark_eV": -7.5, "upper_mark_eV": -0.7}, "Rh 4d": {"electrons_per_atom": 8.4, "centre_eV": -2.64, "lower_mark_eV": -5.0, "upper_mark_eV": -0.9}, "Ge 4s": {"electrons_per_atom": 1.3, "centre_eV": -9.42, "lower_mark_eV": -11.1, "upper_mark_eV": -4.4}, "Ge 4p": {"electrons_per_atom": 2.6, "centre_eV": -4.05, "lower_mark_eV": -6.3, "upper_mark_eV": -1.3}}, "states_at_the_fermi_level_per_eV_per_atom": 0.35, "mean_states_per_eV_per_atom_in_ranges_from_the_fermi_level": {"−1.5 to 0 eV": 0.89, "−0.3 to 0 eV": 0.42, "0 to 0.3 eV": 0.32, "0 to 1.5 eV": 0.38}, "shares_at_the_fermi_level_percent": {"Rh 4d": 67, "Ge 4p": 14, "Pr 5d": 9, "Ge 4s": 5, "the rest": 5}, "states_at_the_fermi_level_per_eV_per_atom_of_its_element": {"Pr 5d": 0.34, "Rh 4d": 0.43, "Ge 4s": 0.046, "Ge 4p": 0.14}}, "ground_state": {"method": "r²SCAN", "program": "our DFT code", "energy_above_hull_meV_per_atom": 0, "magnetic_order_without_4f_moments": "none"}, "notes_on_the_results": {"notes": ["Within 1.5 eV of the Fermi level the density of states, per eV and atom and averaged over about 0.1 eV, is highest (1.66) at −1.40 eV. Within 1.5 eV of the Fermi level it is lowest (0.26) at +1.35 eV."]}, "run_times": {"this_property": ["Our DFT code, r²SCAN single point with density of states (11 atoms, 324 k-points, 2,057-point k-mesh for the density of states): 61 s on 16 vCPUs (Intel Xeon)."]}}